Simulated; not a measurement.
{"formula": "La4SeS3", "space_group": "Pm-3m", "property": "electric field gradients and quadrupole couplings", "method": {"name": "r²SCAN+rVV10", "program": "dft", "known_error": "In our tests on 74 crystals, 83 quadrupole couplings of various elements lay typically 10% from the measured ones, and within 25% four times in five, though small ones can be far off."}, "notes": ["The gradients are for atoms at rest. Vzz is the tensor's principal value of largest size. A coupling is the size of eQVzz/h, for the isotope's tabulated quadrupole moment Q (Stone, IAEA, INDC(NDS)-0833, 2021). A site's number counts its element's sites in the structure's order."], "caution": "Some of these results are doubtful; see the notes after them.", "values": {"sites": {"La1": {"Vzz_1e21_V_per_m2": 0.0}, "La2": {"Vzz_1e21_V_per_m2": -1.65, "asymmetry": 0.0, "Vzz_axis": "along ⟨100⟩ (towards a neighbouring Se)", "isotope": "139La", "quadrupole_coupling_size_MHz": 8.2, "highest_NQR_line_MHz": 1.76}, "Se": {"Vzz_1e21_V_per_m2": 0.0}, "S": {"Vzz_1e21_V_per_m2": 0.05, "asymmetry": 0.0, "isotope": "33S", "quadrupole_coupling_size_MHz": 0.082, "highest_NQR_line_MHz": 0.041}}}, "structure": {"cell": {"a": 5.925}, "sites": [["La", "1a", 0, 0, 0], ["La", "3c", 0, 0.5, 0.5], ["Se", "1b", 0.5, 0.5, 0.5], ["S", "3d", 0.5, 0, 0]], "relaxed_in": "r²SCAN+rVV10", "starting_structure": "a calculated one from the Alexandria database"}, "ground_state": {"method": "r²SCAN+rVV10", "program": "dft", "energy_above_hull_meV_per_atom": 17, "magnetic_order": "none"}, "notes_on_the_results": {"notes": ["At S, a coarser mesh of k-points may change the gradient by up to a quarter, or by 0.04 × 10²¹ V/m² where it is small.", "The remaining notes are on the crystal's structure and ground state.", "Another structure of this formula, one from Alexandria in space group Cmmm, lies 13 meV per atom below the crystal."]}, "run_times": {"this_property": ["r²SCAN+rVV10 single point with electric field gradients (8 atoms, 2,048 k-points): 6 s on 16 vCPUs (AMD EPYC).", "r²SCAN+rVV10 single point with electric field gradients (8 atoms, 11×11×11 k-mesh): 13 s on 4 vCPUs (AMD EPYC).", "Together these used 2.5 vCPU-minutes."]}}